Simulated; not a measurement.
{"formula": "Mg2Pt3In2", "space_group": "R-3m", "property": "relaxed structure and formation energy", "method": {"name": "r²SCAN", "program": "our DFT code", "known_error": "On alloys and other crystals with few anions or none in our tests, it missed measured formation enthalpies by 0.05 eV per atom and volumes by 1.5% on average. Its competing phases and elements may have used any of our builds. Put on one zero, their energies agreed within 0.13 meV per atom in nine of ten, but about one magnetic run in fifty ended in another state."}, "notes": ["A learned potential took the relaxation's first steps, and DFT finished it. No distortion of lower symmetry was looked for, except any that an order of spins or orbitals brings, so the crystal may be unstable against one.", "The values with spin–orbit coupling rest on a further run, with no atom moved. All the others leave it out. In our tests on six compounds, our DFT code and VASP differed by 0.01 eV per atom on average in the coupling's effect on the formation energy.", "The hull is built from a list of measured and predicted phases of these elements, in the same method. Most of those were relaxed by a learned potential and then loosely by DFT, which in a few left the potential's cell as it was.", "In our tests the cohesive energies of 22 transition metals missed by 0.4 eV per atom on average, and a compound carries its elements' errors in proportion.", "The states at the Fermi level are averaged over about 0.1 eV.", "A label such as Pt1 counts that element's sites, in the structure's order.", "The formation energy is relative to hcp Mg, fcc Pt and tetragonal In.", "Our list of phases has no other structure of this formula, so none was compared."], "values": {"formation_energy_eV_per_atom": -0.71, "energy_above_hull_meV_per_atom": 72, "cohesive_energy_eV_per_atom": 4.32, "band_gap_eV": 0.0, "states_at_fermi_level_per_eV_per_atom": 0.23, "unenhanced_sommerfeld_coefficient_mJ_per_K2_per_mol_of_atoms": 0.55, "density_g_per_cm3": 11.11, "volume_Å3_per_atom": 18.44, "magnetic_order": "none", "formation_energy_with_spin_orbit_eV_per_atom": -0.675, "band_gap_with_spin_orbit_eV": 0.0, "states_at_fermi_level_with_spin_orbit_per_eV_per_atom": 0.24, "dimensions_of_bonding": 3, "is_polar": false, "nearest_neighbours_Å": {"Mg–Pt": 2.68, "Pt–In": 2.69}, "neighbours": {"Mg": "5 Pt (1 at 2.68, 1 at 2.81 and 3 at 2.85 Å), 3 Mg at 3.07 Å and 3 In at 3.12 Å", "Pt1": "2 Mg at 2.81 Å, 6 In at 2.86 Å and 6 Pt at 3.14 Å", "Pt2": "4 Mg (1 at 2.68 and 3 at 2.85 Å), 4 In (3 at 2.69 and 1 at 2.85 Å) and 3 Pt at 3.14 Å", "In": "7 Pt (3 at 2.69, 1 at 2.85 and 3 at 2.86 Å) and 3 Mg at 3.12 Å"}, "shortest_distances_of_other_pairs_Å": {"In–In": 3.47}, "lowest_mixture_of_other_formulas": [{"formula": "MgPt", "space_group": "P4/mmm", "share_of_atoms": 0.571, "formation_energy_eV_per_atom": -0.912, "structure_is_by_analogy": true}, {"formula": "PtIn2", "space_group": "Fm-3m", "share_of_atoms": 0.429, "formation_energy_eV_per_atom": -0.608, "structure_is_from": "the Materials Project"}], "energy_above_that_mixture_meV_per_atom": 72}, "structure": {"cell": {"a": 4.549, "c": 21.608}, "sites": [["Mg", "6c", 0, 0, 0.1301], ["Pt", "3a", 0, 0, 0], ["Pt", "6c", 0, 0, 0.254], ["In", "6c", 0, 0, 0.3859]], "relaxed_in": "r²SCAN", "before_relaxation": {"source": "a calculated one from the Alexandria database", "space_group": "R-3m", "cell": {"a": 4.601, "c": 21.656}, "sites": [["Mg", "6c", 0, 0, 0.1298], ["Pt", "3a", 0, 0, 0], ["Pt", "6c", 0, 0, 0.2534], ["In", "6c", 0, 0, 0.3865]]}}, "notes_on_the_results": {"notes": ["No lower state came from starting with parallel spins."]}, "run_times": {"relaxation_and_ground_state": ["The learned potential PET-MAD, first guess at the structure, which DFT may not use (7 atoms): 13 s on 4 vCPUs (AMD EPYC).", "Our DFT code, r²SCAN single point, 5 runs (7 atoms): from 6 s (256 k-points, light settings) to 12 s (864 k-points) on 4 vCPUs (AMD EPYC), summing to 43 s.", "Our DFT code, r²SCAN relaxation (7 atoms, 320 k-points, 5 steps): 14 s on 4 vCPUs (AMD EPYC).", "Our DFT code, r²SCAN single point with band energies (7 atoms, 392 k-points, bands at 180 k-points): 18 s on 4 vCPUs (AMD EPYC).", "Our DFT code, r²SCAN single point with density of states (7 atoms, 196 k-points, 1,568-point k-mesh for the density of states): 12 s on 4 vCPUs (AMD EPYC).", "Our DFT code, r²SCAN+SOC single point with density of states (7 atoms, 196 k-points, 1,568-point k-mesh for the density of states): 14 s on 16 vCPUs (AMD EPYC).", "Together these used 10 vCPU-minutes."]}}